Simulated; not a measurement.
{"formula": "Fe2NiPt9", "space_group": "P4/mmm", "property": "electric field gradients and quadrupole couplings", "method": {"name": "r²SCAN", "program": "our DFT code", "known_error": "These runs use our DFT code's usual PAW data, as the ground state did."}, "notes": ["The gradients are for atoms at rest. Vzz is the tensor's principal value of largest size. A coupling is the size of eQVzz/h, for the isotope's tabulated quadrupole moment Q (Stone, IAEA, INDC(NDS)-0833, 2021). A site's number counts its element's sites in the structure's order.", "Spin–orbit coupling is left out, which can move the gradients at and beside Pt. In our tests it moved some heavy elements' by next to nothing, and Bi's in Bi₂Se₃ by over half.", "The gradients are those of the magnetic state, whose order, uneven filling of the orbitals or slight distortion can give a site a gradient or an asymmetry that the structure's symmetry forbids. Where it makes a site's atoms differ, the largest is given. An NQR line leaves out the hyperfine field of that order, which would split it.", "The remaining notes are on the crystal's structure and ground state.", "r²SCAN puts the magnetic metals Cr, Fe and Co too low in energy beside many of their compounds, so one that has been made can seem unstable, most of all where that element is among its competing phases.", "r²SCAN can give a metal moments that are too large, or that the real one lacks, and can choose the wrong order."], "caution": "Some of these results are doubtful; see the notes after them.", "structure": {"cell": {"a": 3.88, "c": 11.592}, "sites": [["Fe", "2g", 0, 0, 0.3285], ["Ni", "1a", 0, 0, 0], ["Pt", "1c", 0.5, 0.5, 0], ["Pt", "2e", 0, 0.5, 0.5], ["Pt", "2h", 0.5, 0.5, 0.3334], ["Pt", "4i", 0, 0.5, 0.167]], "relaxed_in": "r²SCAN", "starting_structure": "a calculated one from the Alexandria database"}, "values": {"sites": {"Fe": {"Vzz_1e21_V_per_m2": -0.2, "asymmetry": 0.0}, "Ni": {"Vzz_1e21_V_per_m2": -10.1, "asymmetry": 0.0, "isotope": "61Ni", "quadrupole_coupling_size_MHz": 39.6, "highest_NQR_line_MHz": 19.8}, "Pt1": {"Vzz_1e21_V_per_m2": -5.12, "asymmetry": 0.0, "Vzz_axis": "along c"}, "Pt2": {"Vzz_1e21_V_per_m2": -6.26, "asymmetry": 0.08, "Vzz_axis": "at right angles to c"}, "Pt3": {"Vzz_1e21_V_per_m2": -6.39, "asymmetry": 0.0, "Vzz_axis": "along c"}, "Pt4": {"Vzz_1e21_V_per_m2": -4.62, "asymmetry": 0.13, "Vzz_axis": "at right angles to c"}}}, "ground_state": {"method": "r²SCAN", "program": "our DFT code", "energy_above_hull_meV_per_atom": 13, "magnetic_order": "ferromagnetic"}, "notes_on_the_results": {"notes": ["By Löwdin's projections in our DFT code, Pt1's d orbitals hold 8.98 electrons, and dxy + dx²−y² − (dxz + dyz)/2 − dz² is +0.05, with z along the axis of Vzz; Pt2's d orbitals hold 9.00 electrons, and dxy + dx²−y² − (dxz + dyz)/2 − dz² is +0.07, with z along the axis of Vzz; Pt3's d orbitals hold 9.00 electrons, and dxy + dx²−y² − (dxz + dyz)/2 − dz² is +0.07, with z along the axis of Vzz. These counts move charge from anions to cations, so they compare only between sites with like neighbours, and to about 0.03 electron. A positive imbalance makes Vzz more positive, but uneven p orbitals, which aren't counted, often outweigh it.", "The gradient at Pt1, Pt2, Pt3 and Pt4 is what is left of large parts that cancel.", "The gradient at Ni is less sure than the known error says. In our repeats of gradients over 0.3 × 10²¹ V/m² that passed our other checks, our DFT code's and VASP's sizes differed by over a quarter at 17 of 48 sites of Ni, against 4% of the sites of most other elements.", "At Fe and Ni, a coarser mesh of k-points may change the gradient by up to a quarter, or by 0.04 × 10²¹ V/m² where it is small.", "We haven't compared a gradient at Pt1, Pt2, Pt3 and Pt4 with measurement, so the known error doesn't cover it."]}, "run_times": {"this_property": ["Our DFT code, r²SCAN single point with electric field gradients, 3 runs (12 atoms, 1,024 k-points, spin-polarised): 55 s to 2.0 min each on 16 vCPUs (Intel Xeon), summing to 4.6 min.", "Our DFT code, r²SCAN search for the lowest filling of the orbitals with electric field gradients (12 atoms, 1,024 k-points, spin-polarised): 2.1 min on 16 vCPUs (Intel Xeon).", "Our DFT code, r²SCAN single point with electric field gradients on a coarser k-mesh as a check (12 atoms, 486 k-points, spin-polarised): 91 s on 4 vCPUs (Intel Xeon).", "Our DFT code, r²SCAN single point (12 atoms, 486 k-points, spin-polarised): 51 s on 16 vCPUs (AMD EPYC).", "Together these used 2.1 vCPU-hours."]}}